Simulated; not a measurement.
{"formula": "Ba3CoRu2O9", "space_group": "Cmcm", "property": "altermagnetism and spin splitting", "method": {"name": "r²SCAN+U (U = 2.3 eV on Co)", "program": "dft", "known_error": "Its classing of a given order agreed with a second analysis for all 137 antiferromagnets in our tests, so it is as sure as the calculated order and structure."}, "notes": ["These values belong to the calculated collinear order, which may well not be the real one, and another order would have others.", "The remaining notes are on the crystal's structure and ground state.", "The crystal's structure is within 0.1 Å of space group P6_3/mmc.", "r²SCAN+U can choose the wrong magnetic order, or give one to a crystal that really has none.", "With a U, an order of the d orbitals can distort a crystal far more than it really does."], "caution": "The crystal's structure or ground state is in some doubt; see the notes after the results.", "structure": {"cell": {"a": 5.778, "b": 9.979, "c": 14.2}, "sites": [["Ba", "4c", 0, 0.0026, 0.25], ["Ba", "8f", 0, 0.3352, 0.0892], ["Co", "4a", 0, 0, 0], ["Ru", "8f", 0, 0.331, 0.6543], ["O", "4c", 0, 0.5184, 0.25], ["O", "8f", 0, 0.1671, 0.5855], ["O", "8g", 0.2266, 0.7435, 0.25], ["O", "16h", 0.2409, 0.4113, 0.5824]], "relaxed_in": "r²SCAN+U (U = 2.3 eV on Co)", "starting_structure": "a calculated one from the Materials Project"}, "values": {"is_altermagnet": false, "largest_spin_moment_within_a_sphere_μB": 2.62, "best_other_order_less_best_altermagnet_meV_per_magnetic_atom": null}, "ground_state": {"method": "r²SCAN+U", "program": "dft", "energy_above_hull_meV_per_atom": 0, "magnetic_order": "antiferromagnetic"}, "notes_on_the_results": {"notes": ["In the calculated order, spins are opposed in all of the Ru–Ru pairs at 2.72 Å. The real crystal's pattern can be another.", "It isn't an altermagnet, since a translation takes one spin's atoms to the other's, which makes the two spins' bands the same at every k-point. Of the orders that were searched, the best altermagnet lies within 0.5 meV per Co or Ru atom of it, which is too close to rank. That compares the best order of each sort on the structure and k-points of the search's rougher runs, and so leaves out what each gains by relaxing.", "The remaining notes are on the crystal's structure and ground state.", "The crystal's relaxation began in space group P6_3/mmc with 30 atoms in the primitive cell, and didn't keep that symmetry.", "The crystal has moments on Ru, which has no U, and in our tests on such compounds the gap in r²SCAN+U was typically a third of HSE06's.", "The ground state leaves out spin–orbit coupling, which is strong on Ru, and can change or remove the moments, and with them the order and any gap."]}}